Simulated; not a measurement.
{"formula": "BiAsSe3", "space_group": "R3m", "property": "electronic permittivity and Born charges", "method": {"name": "HSE06 perturbation theory, with the ions held, on the structure from r²SCAN+rVV10", "program": "dft", "known_error": "In our tests of HSE06 on 19 crystals without moments, the electronic permittivity was typically 2% from the measured one, and at worst 35% too low."}, "notes": ["The structure's stability wasn't tested in HSE06.", "The remaining notes are on the crystal's structure and ground state.", "The ground state's two gaps alone don't show whether spin–orbit coupling has inverted the bands.", "Without spin–orbit coupling, the gap in r²SCAN+rVV10 of a compound of Pb, Bi or Po can be far wider than the real one, as it is in PbTe and Bi₂Te₃.", "With spin–orbit coupling a gap in r²SCAN+rVV10 is usually too narrow, unless the bands are inverted, so it needn't be nearer the real one than the gap without."], "caution": "Some of these results are doubtful; see the notes after them.", "structure": {"cell": {"a": 3.954, "c": 28.77}, "sites": [["Bi", "3a", 0, 0, 0], ["As", "3a", 0, 0, 0.2044], ["Se", "3a", 0, 0, 0.3912], ["Se", "3a", 0, 0, 0.5966], ["Se", "3a", 0, 0, 0.8237]], "relaxed_in": "r²SCAN+rVV10", "starting_structure": "a calculated one, made by putting other elements into a structure from the Materials Project or the Crystallography Open Database and relaxing it with the learned potential PET-OMat"}, "values": {"electronic_permittivity": null, "refractive_index": null, "principal_refractive_indices": null, "birefringence": null, "reflectance_below_the_gap": null, "electronic_polarisability_Å3_per_formula_unit": null, "electronic_permittivity_tensor": null, "born_charges_e": null}, "ground_state": {"method": "r²SCAN+rVV10", "program": "dft", "energy_above_hull_meV_per_atom": 53, "magnetic_order": "none"}, "notes_on_the_results": {"notes": ["The numbers that follow are only as calculated, and are too unsure to count as results. The response to a field didn't converge with the k-points of our usual mesh, and no finer one was run.", "Electronic permittivity ε∞, with the ions held: 20.95 in the plane of a and b and 11.55 along c, with a mean of 17.82. Well below the gap and above the vibrations, the mean gives a refractive index of 4.221, and the birefringence is 1.180, with the lower index for a field along c.", "Born charges in e, as means over directions: Bi +5.24 (principal values +2.98, +6.37 and +6.37), As +6.45 (principal values +1.96, +8.70 and +8.70), Se1 −3.19 (principal values −4.16, −4.16 and −1.25), Se2 −4.86 (principal values −5.64, −5.64 and −3.29), Se3 −3.65 (principal values −5.27, −5.27 and −0.40).", "Where the gap without exact exchange is narrow or closed, as it is here, HSE06's electronic permittivity can be far off.", "Spin–orbit coupling may invert the bands, and these values, which leave it out, could then be far off."]}, "run_times": {"this_property": ["HSE06 single point (5 atoms, 100 k-points): 18 s on 16 vCPUs (AMD EPYC).", "HSE06 DFPT permittivity and Born charges with their ground state (5 atoms, 100 k-points): 9.4 min on 16 vCPUs (AMD EPYC).", "Together these used 2.6 vCPU-hours."]}}